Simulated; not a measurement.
{"formula": "C18H10S2", "space_group": "P2_1/c", "property": "relaxed structure and formation energy", "method": {"name": "r²SCAN+rVV10", "program": "dft", "known_error": "On molecular and organic crystals with hydrogen in our tests, none with a Hubbard U, it put 14 formation energies 0.1 eV per atom below their measured enthalpies, and made volumes 5% too small, on average. Its competing phases and elements may have used any of our builds. Put on one zero, their energies agreed within 0.13 meV per atom in nine of ten, but about one magnetic run in fifty ended in another state."}, "notes": ["A learned potential took the relaxation's first steps, and DFT finished it. No distortion of lower symmetry was looked for, except any that an order of spins or orbitals brings, so the crystal may be unstable against one.", "The hull is built from a list of measured and predicted phases of these elements, in the same method. Most of those were relaxed by a learned potential and then loosely by DFT, which in a few left the potential's cell as it was.", "The formation energy leaves out zero-point energy, which matters with so much hydrogen.", "The cohesive energy is relative to free atoms, and not to free molecules.", "An organic compound can lie far above the hull and still keep, since its bonds change only over high barriers.", "The groups are judged by their atoms' distances, and leave out bonds to metals.", "A label such as C1 counts that element's sites, in the structure's order.", "The formation energy is relative to graphite, H₂ molecules and orthorhombic S₈.", "Our list of phases has no other structure of this formula, so none was compared.", "In a crystal of molecules, the gap in r²SCAN+rVV10 was typically 35 to 45% narrower than by G₀W₀ in our tests."], "values": {"formation_energy_eV_per_atom": 0.037, "energy_above_hull_meV_per_atom": 144, "cohesive_energy_eV_per_atom": 5.57, "band_gap_eV": 2.36, "gap_is_direct": false, "least_direct_gap_eV": 2.45, "density_g_per_cm3": 1.57, "volume_Å3_per_atom": 10.21, "magnetic_order": "none", "covalent_groups_of_non_metals_per_formula_unit": {"C18H10S2": 1}, "dimensions_of_bonding": 0, "is_polar": false, "nearest_neighbours_Å": {"C–H": 1.08, "C–C": 1.39, "C–S": 1.74}, "neighbours": {"C1, C5, C7, C8 and C9": "1 H at 1.08 Å and 2 C at 1.39 to 1.40 Å (C–C–C 118 to 121°)", "C2 and C4": "3 C at 1.40 to 1.44 Å", "C3 and C6": "2 C at 1.39 to 1.42 Å (122° apart) and 1 S at 1.74 to 1.75 Å", "H1, H2, H3, H4 and H5": "1 C at 1.08 Å", "S": "2 C at 1.74 and 1.75 Å (92° apart)"}, "lowest_mixture_of_other_formulas": [{"formula": "C", "share_of_atoms": 0.517}, {"formula": "CH4", "space_group": "I-43m", "share_of_atoms": 0.417, "formation_energy_eV_per_atom": -0.258, "structure_is_from": "the Materials Project"}, {"formula": "S", "share_of_atoms": 0.067}], "energy_above_that_mixture_meV_per_atom": 144}, "measured": ["Measured at 120 K: a = 9.494 Å, b = 5.904 Å, c = 13.231 Å and β = 121.44° (Gao et al., Chemical communications (Cambridge, England), 2008; COD 7103002). The relaxed volume is 3.2% smaller. In the measured cell, the relaxed fractional coordinates put every atom but H within 0.05 Å of its measured place, and every H within 0.19 Å. A measured place of H is often rough, above all where it was found with X-rays, which hardly see H and put it too near the atom that it is bonded to.", "Measured: volume 10.55 Å³/atom (120 K, diffraction)."], "structure": {"cell": {"a": 9.395, "b": 5.844, "c": 13.087, "beta": 121.54}, "sites": [["C", "4e", 0.0319, 0.2028, 0.0694], ["C", "4e", 0.083, 0.5412, 0.4389], ["C", "4e", 0.1129, 0.1598, 0.0082], ["C", "4e", 0.1805, 0.5454, 0.3828], ["C", "4e", 0.184, 0.7114, 0.3072], ["C", "4e", 0.2816, 0.1509, 0.9105], ["C", "4e", 0.2887, 0.6829, 0.2632], ["C", "4e", 0.3885, 0.1791, 0.8677], ["C", "4e", 0.3919, 0.0097, 0.7947], ["H", "4e", 0.0566, 0.1428, 0.6221], ["H", "4e", 0.1051, 0.6386, 0.7834], ["H", "4e", 0.289, 0.6893, 0.7033], ["H", "4e", 0.4678, 0.1711, 0.3914], ["H", "4e", 0.4748, 0.0279, 0.761], ["S", "4e", 0.2571, 0.1598, 0.503]], "relaxed_in": "r²SCAN+rVV10", "before_relaxation": {"source": "a measured one from the Crystallography Open Database", "space_group": "P2_1/c", "cell": {"a": 9.494, "b": 5.904, "c": 13.231, "beta": 121.44}, "sites": [["C", "4e", 0.0316, 0.2006, 0.0693], ["C", "4e", 0.0824, 0.5397, 0.4395], ["C", "4e", 0.1122, 0.1589, 0.0086], ["C", "4e", 0.1802, 0.5426, 0.384], ["C", "4e", 0.1839, 0.7068, 0.3089], ["C", "4e", 0.2804, 0.1518, 0.9123], ["C", "4e", 0.289, 0.6774, 0.2658], ["C", "4e", 0.3876, 0.1806, 0.8704], ["C", "4e", 0.3909, 0.0142, 0.7975], ["H", "4e", 0.0554, 0.1641, 0.6157], ["H", "4e", 0.1158, 0.6607, 0.7881], ["H", "4e", 0.2909, 0.7114, 0.7136], ["H", "4e", 0.4557, 0.1865, 0.3927], ["H", "4e", 0.4646, 0.0291, 0.7686], ["S", "4e", 0.256, 0.1615, 0.5045]]}}, "notes_on_the_results": {"notes": ["The strongest bonds, judged by their lengths, form separate C₁₈H₁₀S₂ groups, and the shortest contact between those is H–H at 2.22 Å. Between atoms other than H it is C–S at 3.45 Å.", "No moments survive from a start with parallel spins.", "The band gap is indirect, from the zone-boundary point k = (0.5, 0, 0) to the zone-boundary point k = (0.5, 0.5, −0.5). The least direct gap lies at the zone-boundary point k = (0.5, 0, 0). Here k is in the reciprocal axes of the conventional cell."]}, "run_times": {"relaxation_and_ground_state": ["The learned potential PET-MAD, first guess at the structure, which DFT may not use (60 atoms): 32 s on 4 vCPUs (AMD EPYC).", "r²SCAN+rVV10 single point (60 atoms, 18 k-points, spin-polarised): 12 s on 16 vCPUs (Intel Xeon).", "r²SCAN+rVV10 relaxation, 3 runs (60 atoms): from 9 s (18 k-points, 2 steps) to 46 s (18 k-points, 14 steps) on 16 vCPUs (Intel Xeon), summing to 77 s.", "r²SCAN+rVV10 single point with band energies, 3 runs (60 atoms, 18 k-points): from 13 s (bands at 22 k-points) to 18 s (bands at 11 k-points) on 16 vCPUs (Intel Xeon), summing to 46 s.", "Together these used 38 vCPU-minutes."]}}